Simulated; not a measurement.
{"film": "amorphous In–Ga–Zn oxide (In:Ga:Zn = 5:1:6)", "defect": "one added H", "method": "Plane-wave PAW DFT in VASP 6.6.1, with the potentials In_d, Ga_d_GW, Zn, O and H, at 450 eV, in a periodic amorphous cell of about 72 metal atoms, made self-consistent at the one k-point (¼, ¼, ¼). Each run begins with a rough one in PBEsol, which in a charged cell gives a BRMIX warning, as it starts from neutral atoms. Every run is a single point at a structure that r²SCAN relaxed in our DFT code, in a cell that a learned potential had quenched. A defect's structure is a minimum from a search about one site. It needn't be the lowest there, nor its charge the stable one. The cell has one defect for about 100 O, and a uniform background cancels any charge. Its O are matched to the perfect film's by the least movement, which also names any vacant site, and a distance from the defect is from the nearest of that site and its H. The O K edge is the absorption of X-rays by one O's 1s electron, in the dipole approximation, as the mean of three polarisations. The cell is made self-consistent, without spin, with a whole 1s electron or half of one taken from that O and from the cell, in the meta-GGA r²SCAN or LAK. With that density held, the empty levels are found at four special k-points. A line's energy is its level, plus the cost in total energy of the whole hole in the same functional, plus one constant for each method, which puts crystalline ZnO's highest peak at 537.6 eV, the median of seven published spectra, which span 1.1 eV. Lines are Gaussians, 1 eV wide at half height, and there are no vibrations or excitations of a second electron. Everything is for 528 to 548 eV. The edge is where the cross-section first reaches 0.25 Mb, the mean energy is weighted by it, and a peak is a maximum that stands out by 3% of the highest. An initial-state shift is the depth of r²SCAN's 1s level with no hole, less the mean in the perfect cell. For that, the levels of the half of the atoms that lie furthest from the defect are aligned with the perfect cell's. The O is the hydroxyl's, or at a vacancy the one within 4 Å whose level the vacancy changes most, up or down. It's compared with the O at the same site of the perfect film. A film's spectrum would be the mean over all its O. The initial-state shifts aren't corrected for the charged defect's periodic images or background. In, Ga and Zn count as bonded to O within 2.65, 2.35 and 2.5 Å, and to H within 2.45, 2.2 and 2.25, and H to O within 1.3.", "film's_making": "The film is modelled by 7 cubic, periodic and stoichiometric cells of 162 atoms, with no surface and no hydrogen of their own. A learned potential cooled each from a melt, at 10 K/ps from 1,900 to 700 K, at no pressure. 1 more of this film's cells was dropped for beginning to crystallise. r²SCAN relaxed the cells to zero pressure, though a cube keeps a shear stress of about 1 GPa, and aged them: it put a vacancy (neutral, and +2) or a proton at each O, or a hydride beside each metal atom, relaxed, undid that and relaxed again, and kept any form that was over 0.04 eV lower with no O–O or metal–metal bond. A wider search can still find lower ones. A sputtered or ALD film isn't made so, and its structure may differ.", "known_errors": "At three sites in r²SCAN with a whole hole, a 3×3×3 mesh in place of the four k-points changed the cross-section by 1% on average, and moved the edge and peaks by at most 0.1 eV, though a faint peak can come or go. No larger cell was tried, and no second code has repeated a spectrum.", "lab_check": "Six measured peaks of crystalline β-Ga₂O₃, In₂O₃ and Mg(OH)₂ were compared with our nearest ones. On the scale that we had fixed beforehand, from the highest peaks of ZnO and MgO, r²SCAN's with a whole hole were 1.0 eV off on average, or 30% of the peaks' spacing, which misses our bar of 15%. That matched different peaks of MgO, so after seeing the spectra we set the scale here on ZnO alone. On it the miss is 0.5 eV (15%) with a whole hole in either functional, which is no fresh test. Half a hole does as well on the oxides, but gives no separate first peak in the hydroxide. The heights weren't checked, and we found no measured spectrum of a film like these or of a defect.", "series": "O K edges: added H atoms in amorphous In–Ga–Zn oxide (In:Ga:Zn = 5:1:6)", "cell": {"name": "cell 3, site 131", "atoms_with_no_defect": "In30 Ga6 Zn36 O90", "side_Å": 12.78, "film's_density_g/cm³": 6.14}, "charge": "+1", "hydrogen_is": "a hydroxyl", "atoms_within_4_Å_of_the_defect_or_described_below,_by_their_numbers_in_this_cell,_xyz_in_Å": "H 162: 0.00 0.00 0.00; O 87: 0.92 -0.14 -0.28; Zn 59: -0.72 -1.12 1.83; O 149: -1.97 0.29 1.09; O 88: -1.44 0.93 -1.56; Zn 44: 1.64 1.82 -0.08; In 10: 0.48 0.28 -2.44; In 5: 0.99 -2.42 -0.71; O 131: 0.26 2.44 1.19; O 89: -0.37 -2.71 0.83; O 127: -0.18 -1.71 -2.33; O 132: 0.78 -0.23 2.78; In 27: -1.72 2.33 0.28; Zn 41: 2.46 -0.74 1.79; In 1: -3.11 -0.05 -0.73; O 145: 1.18 2.40 -1.87; O 99: 3.19 1.08 0.89; O 92: 2.63 -2.37 0.78; In 2: 0.20 1.88 3.27; O 161: 2.59 0.39 -2.97", "O": "atom 87", "is": "a hydroxyl's O", "neighbours_(and_how_many_O_each_metal_has)": "Zn at 2.10 Å (4 O), In at 2.25 Å (6 O), In at 2.32 Å (6 O); H at 0.973 Å", "from_the_defect_Å": 0.97, "in_the_perfect_film": "Zn at 2.00 Å (4 O), Zn at 2.19 Å (5 O), In at 2.19 Å (6 O), In at 2.21 Å (6 O)", "moved_from_there_Å": 0.15, "initial-state_shift_in_r²SCAN_eV": 0.9, "of_which_the_change_from_the_perfect_film_eV": 1.45, "absorption_in_the_perfect_film": {"cross-section_in_Mb_at_every_0.5_eV_from_528_eV": {"r²SCAN, whole hole": "0.00 0.00 0.00 0.00 0.02 0.05 0.11 0.22 0.38 0.54 0.66 0.74 0.81 0.81 0.74 0.73 0.81 0.89 1.01 1.15 1.14 1.01 0.81 0.62 0.52 0.48 0.42 0.35 0.28 0.24 0.22 0.22 0.24 0.24 0.21 0.22 0.22 0.22 0.23 0.24 0.25", "r²SCAN, half a hole": "0.00 0.00 0.01 0.02 0.05 0.10 0.17 0.28 0.41 0.53 0.65 0.74 0.79 0.76 0.71 0.75 0.84 0.94 1.15 1.34 1.43 1.36 1.13 0.93 0.82 0.72 0.59 0.45 0.35 0.31 0.30 0.31 0.29 0.26 0.26 0.26 0.25 0.25 0.26 0.27 0.27", "LAK, whole hole": "0.00 0.00 0.00 0.00 0.02 0.05 0.12 0.22 0.37 0.52 0.63 0.73 0.82 0.81 0.73 0.73 0.80 0.88 1.00 1.12 1.08 0.95 0.75 0.57 0.50 0.47 0.42 0.34 0.28 0.24 0.22 0.22 0.24 0.23 0.21 0.21 0.21 0.21 0.22 0.23 0.25"}, "peaks_in_eV_(and_Mb)": {"r²SCAN, whole hole": "534.2 (0.83), 537.7 (1.17)", "r²SCAN, half a hole": "534.0 (0.79), 538.1 (1.43)", "LAK, whole hole": "534.2 (0.83), 537.6 (1.13)"}, "edge_eV": {"r²SCAN, whole hole": 531.61, "r²SCAN, half a hole": 531.37, "LAK, whole hole": 531.6}, "mean_energy_eV": {"r²SCAN, whole hole": 537.87, "r²SCAN, half a hole": 538.13, "LAK, whole hole": 537.84}}, "absorption_with_the_defect": {"cross-section_in_Mb_at_every_0.5_eV_from_528_eV": {"r²SCAN, whole hole": "0.00 0.00 0.00 0.00 0.00 0.00 0.00 0.00 0.02 0.05 0.12 0.26 0.50 0.88 1.22 1.35 1.22 0.93 0.74 0.79 1.00 1.13 1.07 1.04 0.98 0.87 0.68 0.48 0.39 0.37 0.34 0.31 0.27 0.23 0.22 0.22 0.22 0.22 0.22 0.25 0.29", "r²SCAN, half a hole": "0.00 0.00 0.00 0.00 0.00 0.00 0.00 0.01 0.03 0.06 0.12 0.21 0.35 0.50 0.66 0.94 1.15 0.97 0.77 0.82 1.08 1.28 1.38 1.41 1.37 1.29 1.02 0.76 0.66 0.56 0.48 0.41 0.33 0.30 0.30 0.28 0.26 0.24 0.26 0.29 0.29", "LAK, whole hole": "0.00 0.00 0.00 0.00 0.00 0.00 0.00 0.00 0.01 0.05 0.11 0.25 0.49 0.85 1.18 1.34 1.24 0.97 0.75 0.75 0.94 1.10 1.04 1.00 0.95 0.85 0.70 0.50 0.38 0.37 0.35 0.31 0.28 0.24 0.22 0.22 0.22 0.22 0.22 0.24 0.27"}, "peaks_in_eV_(and_Mb)": {"r²SCAN, whole hole": "535.5 (1.35), 538.5 (1.13)", "r²SCAN, half a hole": "536.0 (1.15), 539.4 (1.41)", "LAK, whole hole": "535.5 (1.34), 538.5 (1.10)"}, "edge_eV": {"r²SCAN, whole hole": 533.49, "r²SCAN, half a hole": 533.66, "LAK, whole hole": 533.49}, "mean_energy_eV": {"r²SCAN, whole hole": 538.77, "r²SCAN, half a hole": 539.46, "LAK, whole hole": 538.77}}, "change_from_the_perfect_film_eV": {"edge": {"r²SCAN, whole hole": 1.87, "r²SCAN, half a hole": 2.29, "LAK, whole hole": 1.89}, "mean energy": {"r²SCAN, whole hole": 0.9, "r²SCAN, half a hole": 1.33, "LAK, whole hole": 0.93}}, "run_times": ["r²SCAN ground state, with core levels and field gradients, in VASP, 2 runs (162 to 163 atoms): 588 to 789 s each on 16 vCPUs (AMD EPYC).", "r²SCAN single point with a core hole, and its absorption at that density, in VASP, 2 runs (162 to 163 atoms): 1,854 to 2,317 s each on 16 vCPUs (AMD EPYC, Intel Xeon).", "r²SCAN single point with half a core hole, and its absorption at that density, in VASP, 2 runs (162 to 163 atoms): 1,918 to 2,333 s each on 16 vCPUs (AMD EPYC, Intel Xeon).", "LAK single point with a core hole, and its absorption at that density, in VASP, 2 runs (162 to 163 atoms): 2,058 to 2,651 s each on 16 vCPUs (AMD EPYC).", "LAK ground state, with core levels and field gradients, in VASP, 2 runs (162 to 163 atoms): 673 to 739 s each on 16 vCPUs (AMD EPYC, Intel Xeon)."]}